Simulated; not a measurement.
{"material": "amorphous Zr₀.₇Ta₀.₃O₂.₁₅ on GaN", "family": "amorphous insulators on GaN and silicon carbide", "design": {"channel": "GaN", "host": "Zr", "guest": "Ta", "share": 0.3, "nitrogen": 0}, "what": "one cell of amorphous Zr₀.₇Ta₀.₃O₂.₁₅", "formula": "Ta10Zr23O71", "method": "Quenched from the melt with the learned potential PET-MAD, which also gave the vibrations, and relaxed with its cell in r²SCAN (our DFT code). The gap with vibrations is from one snapshot, so its difference from the gap at rest is noisy. A gap is at Γ. It passes over one filled level for every 20 anions, and up to as many empty ones that are spread over fewer than ten atoms. The optical permittivity is from r²SCAN in VASP.", "check_against_measurements": {"summary": "Barriers for holes were compared with 18 photoemission values from three groups, mostly of simple oxides on GaN. A change of insulator within one group's values was 0.63 eV off, against 1.03 eV for predicting no change, but among the metal oxides alone it was hardly better than predicting no change. Barriers for electrons failed the same check (1.6 eV off, no better than no change), and oxynitrides, the interface's own dipole and the other properties are unchecked.", "properties": {"barrier for holes": {"bar": "missed, with an error in a change of 0.63 eV, where 0.5 was allowed and predicting no change gives 1.03", "least_change_taken_as_resolved": "0.65 eV"}}, "failed": {"barrier for electrons": "an error in a change of 1.63 eV, against a bar of 0.50 and 1.60 for predicting no change"}}, "known_limit": "Against 12 measured cases on GaN and SiC, ten of this method's conduction edges were within about 0.8 eV, as often high as low. MgO's was about 3 eV too low, and that of an oxide of Al and Ti 1.5 eV too high. So a change in the barrier for electrons between insulators was no better than predicting none.", "caveats": ["By our own rule, a cell is partly crystallised if its cations' strongest Bragg peak is over half a perfect crystal's. Glassy ones have 0.15 to 0.4 of it, and some lie between.", "The hybrid's gaps of these glasses can miss those of real films by about 2 eV either way. Silica's is 9.9 eV against a measured 8.9 (Afanas'ev and Stesmans, 2000), and MgO's barriers on GaN are 2.3 eV for holes and 0.1 for electrons, against a measured 1.2 and 2.8 (Supardan and colleagues, 2019)."], "quench_ps": 14.1, "partly_crystallised": false, "density_g_cm3": 5.651, "optical_permittivity_zz": 4.033, "gap_ev": {"r2scan": 3.864, "hse06": 4.936, "dielectric_dependent_pbe0": 5.687, "dielectric_dependent_pbe0_with_vibrations": 5.64}, "cations": {"Ta": {"anions_around": 5.5, "median_bond_angstrom": 1.962}, "Zr": {"anions_around": 6.565, "median_bond_angstrom": 2.137}}, "largest_force_left_ev_angstrom": 0.036, "structure_from_learned_potential": {"lattice_angstrom": [[11.371, 0.0, 0.0], [0.0, 11.371, 0.0], [0.0, 0.0, 11.371]], "sites_fractional": [["Ta", 0.4003, 0.4327, 0.8472], ["Ta", 0.5266, 0.3662, 0.3773], ["O", 0.5884, 0.9143, 0.5272], ["O", 0.2305, 0.3259, 0.1494], ["O", 0.9969, 0.5534, 0.9482], ["O", 0.1439, 0.5587, 0.1218], ["O", 0.8406, 0.0312, 0.0105], ["Zr", 0.1184, 0.7207, 0.0246], ["O", 0.2975, 0.6581, 0.9924], ["O", 0.2339, 0.1115, 0.3211], ["Ta", 0.1676, 0.9354, 0.8375], ["O", 0.189, 0.7093, 0.4669], ["O", 0.7456, 0.6348, 0.9351], ["Zr", 0.4611, 0.918, 0.364], ["Ta", 0.1761, 0.8646, 0.511], ["Zr", 0.8993, 0.9648, 0.4413], ["O", 0.8716, 0.8199, 0.5237], ["O", 0.9596, 0.6431, 0.3387], ["O", 0.0297, 0.2335, 0.7687], ["O", 0.3772, 0.3231, 0.4128], ["O", 0.4831, 0.0763, 0.9251], ["Ta", 0.8335, 0.508, 0.9732], ["Zr", 0.8742, 0.7355, 0.1969], ["O", 0.6603, 0.1571, 0.0455], ["Zr", 0.3953, 0.0944, 0.7631], ["O", 0.0005, 0.0639, 0.5566], ["O", 0.2514, 0.4151, 0.9474], ["Zr", 0.5992, 0.0941, 0.5457], ["O", 0.0993, 0.4571, 0.3357], ["O", 0.8053, 0.1672, 0.8189], ["O", 0.9547, 0.272, 0.361], ["O", 0.6658, 0.8709, 0.8139], ["O", 0.4657, 0.4496, 0.9943], ["O", 0.4391, 0.8335, 0.9683], ["Zr", 0.1649, 0.6205, 0.3073], ["O", 0.701, 0.6395, 0.6185], ["Zr", 0.3386, 0.5325, 0.0993], ["Zr", 0.0841, 0.4087, 0.0206], ["O", 0.5099, 0.6536, 0.1], ["O", 0.3495, 0.9031, 0.2258], ["O", 0.7638, 0.1535, 0.2457], ["O", 0.3124, 0.083, 0.1007], ["Zr", 0.1188, 0.2501, 0.2762], ["Zr", 0.1771, 0.9728, 0.1966], ["O", 0.8031, 0.4653, 0.778], ["O", 0.0763, 0.9245, 0.3917], ["O", 0.2415, 0.0887, 0.8739], ["Zr", 0.3622, 0.7345, 0.8217], ["O", 0.4318, 0.7636, 0.6525], ["O", 0.1616, 0.9118, 0.0147], ["O", 0.4441, 0.1748, 0.6074], ["O", 0.7805, 0.0935, 0.4934], ["O", 0.105, 0.2268, 0.9868], ["Zr", 0.9609, 0.134, 0.934], ["O", 0.0594, 0.1022, 0.1842], ["Zr", 0.8308, 0.6501, 0.4789], ["Zr", 0.8097, 0.2776, 0.4527], ["O", 0.6264, 0.2515, 0.443], ["O", 0.7574, 0.372, 0.2906], ["O", 0.8397, 0.4742, 0.4756], ["Zr", 0.9257, 0.4562, 0.2885], ["O", 0.9192, 0.3431, 0.9211], ["O", 0.7341, 0.6731, 0.3437], ["Zr", 0.6126, 0.756, 0.9674], ["O", 0.5508, 0.4368, 0.7622], ["O", 0.3151, 0.9477, 0.4813], ["O", 0.5865, 0.069, 0.7256], ["O", 0.5378, 0.6807, 0.8256], ["O", 0.9491, 0.7715, 0.0514], ["Ta", 0.6854, 0.2789, 0.1574], ["Zr", 0.3192, 0.1584, 0.474], ["Zr", 0.6645, 0.0471, 0.8855], ["O", 0.3315, 0.9208, 0.7757], ["O", 0.1706, 0.7655, 0.851], ["O", 0.3724, 0.2666, 0.8318], ["O", 0.017, 0.0068, 0.8343], ["O", 0.4784, 0.0883, 0.4088], ["O", 0.8493, 0.9104, 0.2737], ["O", 0.2313, 0.1226, 0.6411], ["O", 0.3323, 0.5593, 0.772], ["O", 0.5559, 0.507, 0.2873], ["O", 0.1561, 0.258, 0.4763], ["Zr", 0.74, 0.0042, 0.1587], ["Ta", 0.5876, 0.6609, 0.2469], ["Ta", 0.6637, 0.47, 0.6547], ["Zr", 0.2783, 0.219, 0.9958], ["O", 0.7252, 0.3961, 0.0439], ["O", 0.8609, 0.5566, 0.1415], ["O", 0.5691, 0.9694, 0.2253], ["O", 0.1334, 0.7773, 0.2033], ["O", 0.1297, 0.886, 0.6633], ["O", 0.3267, 0.5823, 0.2657], ["Zr", 0.5951, 0.7881, 0.6694], ["Ta", 0.8689, 0.3077, 0.7527], ["O", 0.7275, 0.3123, 0.6373], ["O", 0.9891, 0.3529, 0.1568], ["Ta", 0.0802, 0.19, 0.6087], ["O", 0.5344, 0.2916, 0.2187], ["Zr", 0.4515, 0.9689, 0.0782], ["O", 0.7028, 0.7547, 0.1437], ["O", 0.5044, 0.7461, 0.3534], ["O", 0.5731, 0.459, 0.5187], ["O", 0.6331, 0.9318, 0.0227], ["O", 0.9376, 0.3002, 0.5943]]}, "structure_after_r2scan": {"lattice_angstrom": [[11.658, -0.418, 0.144], [-0.418, 11.072, -0.061], [0.144, -0.061, 11.5]], "sites_fractional": [["Ta", 0.4156, 0.4609, 0.8496], ["Ta", 0.5287, 0.3625, 0.3908], ["O", 0.582, 0.9163, 0.4958], ["O", 0.2341, 0.3431, 0.1501], ["O", 0.9929, 0.5662, 0.9431], ["O", 0.1238, 0.563, 0.1246], ["O", 0.8325, 0.0515, 0.0056], ["Zr", 0.116, 0.7264, 0.0277], ["O", 0.2878, 0.6718, 0.0058], ["O", 0.2448, 0.12, 0.313], ["Ta", 0.1678, 0.937, 0.8346], ["O", 0.1687, 0.7033, 0.4735], ["O", 0.7339, 0.6208, 0.9388], ["Zr", 0.4571, 0.9223, 0.3543], ["Ta", 0.1609, 0.8627, 0.5147], ["Zr", 0.887, 0.9686, 0.4413], ["O", 0.824, 0.8311, 0.5322], ["O", 0.9448, 0.6412, 0.3345], ["O", 0.029, 0.2405, 0.7609], ["O", 0.3805, 0.323, 0.4355], ["O", 0.5194, 0.0681, 0.888], ["Ta", 0.8318, 0.5036, 0.9635], ["Zr", 0.8624, 0.7301, 0.1981], ["O", 0.6213, 0.136, 0.0758], ["Zr", 0.3966, 0.0997, 0.7743], ["O", 0.9885, 0.0634, 0.5649], ["O", 0.2429, 0.4376, 0.939], ["Zr", 0.602, 0.093, 0.5383], ["O", 0.0917, 0.4599, 0.331], ["O", 0.8144, 0.1566, 0.8082], ["O", 0.9524, 0.2751, 0.3531], ["O", 0.6834, 0.8388, 0.8227], ["O", 0.4293, 0.413, 0.0155], ["O", 0.4525, 0.8407, 0.9648], ["Zr", 0.1577, 0.6307, 0.3059], ["O", 0.7052, 0.6447, 0.6269], ["Zr", 0.3267, 0.5335, 0.103], ["Zr", 0.0811, 0.4189, 0.002], ["O", 0.4977, 0.6471, 0.1167], ["O", 0.3634, 0.9216, 0.207], ["O", 0.7706, 0.1559, 0.236], ["O", 0.339, 0.1019, 0.0775], ["Zr", 0.1229, 0.2551, 0.2748], ["Zr", 0.1996, 0.9838, 0.1778], ["O", 0.8092, 0.4636, 0.7797], ["O", 0.0514, 0.9101, 0.4132], ["O", 0.2451, 0.0971, 0.8682], ["Zr", 0.3583, 0.736, 0.8371], ["O", 0.4816, 0.7663, 0.7004], ["O", 0.1682, 0.9188, 0.0089], ["O", 0.4531, 0.1487, 0.6164], ["O", 0.7819, 0.101, 0.4837], ["O", 0.1129, 0.2356, 0.9766], ["Zr", 0.9673, 0.1436, 0.9252], ["O", 0.0758, 0.1031, 0.1828], ["Zr", 0.822, 0.6528, 0.4758], ["Zr", 0.8147, 0.2872, 0.4541], ["O", 0.636, 0.2542, 0.4441], ["O", 0.7651, 0.3802, 0.293], ["O", 0.8124, 0.4774, 0.5142], ["Zr", 0.9335, 0.4468, 0.2594], ["O", 0.9228, 0.3441, 0.9128], ["O", 0.7214, 0.673, 0.349], ["Zr", 0.6063, 0.7373, 0.9781], ["O", 0.5602, 0.4427, 0.7635], ["O", 0.3019, 0.9427, 0.4672], ["O", 0.6421, 0.0136, 0.6927], ["O", 0.4909, 0.6203, 0.8945], ["O", 0.9548, 0.7826, 0.068], ["Ta", 0.682, 0.2713, 0.163], ["Zr", 0.3164, 0.1509, 0.4713], ["Zr", 0.6859, 0.0195, 0.8681], ["O", 0.3283, 0.9196, 0.773], ["O", 0.1702, 0.7616, 0.8542], ["O", 0.3817, 0.2812, 0.8328], ["O", 0.0215, 0.0036, 0.8428], ["O", 0.4737, 0.0963, 0.4045], ["O", 0.8428, 0.9095, 0.2745], ["O", 0.2228, 0.126, 0.6307], ["O", 0.3287, 0.5609, 0.7646], ["O", 0.5421, 0.5081, 0.3043], ["O", 0.1524, 0.2524, 0.4638], ["Zr", 0.7433, 0.9975, 0.1566], ["Ta", 0.5754, 0.6652, 0.2591], ["Ta", 0.6761, 0.4699, 0.652], ["Zr", 0.2876, 0.249, 0.9945], ["O", 0.731, 0.3758, 0.0378], ["O", 0.8594, 0.5525, 0.1298], ["O", 0.5794, 0.955, 0.2261], ["O", 0.1487, 0.7937, 0.2055], ["O", 0.1228, 0.8825, 0.6689], ["O", 0.3099, 0.5868, 0.2675], ["Zr", 0.6296, 0.8214, 0.6515], ["Ta", 0.8705, 0.3062, 0.7433], ["O", 0.7286, 0.2989, 0.6447], ["O", 0.9939, 0.3411, 0.1398], ["Ta", 0.0795, 0.1943, 0.6032], ["O", 0.5405, 0.2904, 0.2347], ["Zr", 0.4774, 0.9898, 0.0713], ["O", 0.6969, 0.7462, 0.1443], ["O", 0.4841, 0.7436, 0.3595], ["O", 0.575, 0.4556, 0.5289], ["O", 0.6445, 0.9217, 0.019], ["O", 0.9429, 0.3067, 0.5883]]}, "run_times": ["r²SCAN and HSE06 on the channel's crystal in our DFT code (4 atoms): 11 s on 16 vCPUs (Intel Xeon).", "melt, quench and vibrations of the glass with PET-MAD, 6 runs (104 atoms): 2,234 to 3,612 s each on 4 vCPUs (AMD EPYC).", "r²SCAN relaxation of the glass in our DFT code, 6 runs (104 atoms): 154 to 640 s each on 16 vCPUs (AMD EPYC, Intel Xeon).", "levels of the glass in our DFT code, once with HSE06 and twice with dielectric-dependent PBE0, 6 runs (104 atoms): 223 to 588 s each on 16 vCPUs (AMD EPYC, Intel Xeon).", "melt and quench of the insulator on the channel with PET-MAD, 10 runs (281 atoms): 701 to 3,771 s each on 16 vCPUs (AMD EPYC, Intel Xeon).", "r²SCAN relaxation of the stack in our DFT code, 10 runs (371 atoms): 381 to 808 s each on 16 vCPUs (Intel Xeon)."]}